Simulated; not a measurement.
{"title": "SiCl₂(g) → SiCl₂*, at two neighbouring rebonded atoms at a step's foot (bare Si and bare Si) on otherwise H-covered Si(001)-2×1 with rebonded SB steps", "sort": "addition to dangling bonds", "process": "epitaxy on Si from the vapour, or its doping, pretreatment or contamination", "equation": "SiCl₂(g) → SiCl₂*", "surface": "H-covered Si(001)-2×1 with rebonded SB steps: a strip of the top layer, three dimers long, that repeats every eight surface spacings. The steps cross its dimer rows, and the lower terrace's first atoms are bonded to their edges. Each dangling bond bears H, except at the reacting site. The site is two neighbouring rebonded atoms at a step's foot (Si and Si), which are bare. What it costs to uncover a site isn't counted. In the equation, * marks a group on the surface.", "molecules": ["dichlorosilylene"], "series": [{"series": "addition to dangling bonds, as the face changes (reaction: SiCl₂(g) → SiCl₂*; crystal: Si; cover of the other sites: H)", "what_changes": "the face", "here": "(001)-2×1 with rebonded SB steps, at two neighbouring rebonded atoms at a step's foot (bare Si and bare Si)"}, {"series": "addition to dangling bonds, as the reaction changes (crystal: Si; face: (001)-2×1 with rebonded SB steps; cover of the other sites: H; at two neighbouring rebonded atoms at a step's foot (bare Si and bare Si))", "what_changes": "the reaction", "here": "SiCl₂(g) → SiCl₂*"}, {"series": "addition to dangling bonds, as the cover of the other sites changes (reaction: SiCl₂(g) → SiCl₂*; crystal: Si; face: (001)-2×1 with rebonded SB steps; at two neighbouring rebonded atoms at a step's foot (bare Si and bare Si))", "what_changes": "the cover of the other sites", "here": "H"}, {"series": "addition to dangling bonds, as the site changes (reaction: SiCl₂(g) → SiCl₂*; crystal: Si; face: (001)-2×1 with rebonded SB steps; cover of the other sites: H)", "what_changes": "the site", "here": "at two neighbouring rebonded atoms at a step's foot (bare Si and bare Si)"}], "method": {"slab": "The slab has 7 atomic layers, and was built at the bulk's r²SCAN+rVV10 lattice constants. Its lowest two layers are held, as is the underside's ending of H. The top's reconstruction and cover were chosen, and weren't tested against others. For this record DFT relaxed all but the 128 held atoms of the slab's 294 (Si₂₀₄H₉₀), in a periodic cell of 15.37 by 30.75 Å at 90° (4.73 nm²) that is 25 Å high.", "dft": "Plane-wave PAW DFT in our DFT code, with a cutoff of 510 eV (around which the plane waves fade out), the single k-point (0.25, 0.25), Gaussian smearing of 0.02 eV and a dipole correction. Each gas is one molecule in a box, at the same cutoff. Structures were converged on r²SCAN+rVV10's own forces, to 0.03 eV/Å unless a doubt says otherwise, by our optimiser, in which a learned potential only chooses the next point. Each energy is then a single point with a search for lower electronic states, magnetic ones included. The values in HSE06-D3(BJ), rev-vdW-DF2, RPBE and ωB97M-V are such single points on r²SCAN+rVV10's structures, and not those methods' own minima or saddles. RPBE has no dispersion term, so can put a state that dispersion binds, as it does a large adsorbed molecule, far too high.", "search": "Paths were searched with the potential PET-MAD (PET-MAD-S 1.6, learned from r²SCAN without spin), with D3(BJ) added. From 1 choice of reacting atoms it relaxed 109 poses with the bonds half made, tried to climb from 3 of them to saddles, and drove the bonds from 10 other starts, and found 11 paths, repeats included. One of the lowest paths was then tried in DFT. A lower path, or another reaction altogether, may exist. Any barrier between the gas and the path's start wasn't searched for in DFT.", "zero_point_terms": "They are harmonic, from the vibrations of 10 atoms at and around the reacting bonds, with all the others held. Each is for r²SCAN+rVV10's own states, and needn't suit a method whose value is between others."}, "known_errors": ["This sort of step missed our check against measurements. Against the measured activation energy of acetylene's sticking on Si(001), with zero-point terms added and the lowest of our mechanisms, r²SCAN+rVV10 was 0.50 eV too low (311% of its size). On the same structures the error was 0.48 eV (302%) in HSE06-D3(BJ), 0.41 eV (255%) in rev-vdW-DF2, 0.01 eV (6%) in RPBE. An apparent activation energy of sticking is only a rough measure of the saddle's energy from the gas.", "In 94 random steps of this kind, a second search with two to four times the tries found a path more than 0.1 eV lower, or one with no barrier, in 6, where barriers averaged 1.0 eV. Six slower ones hadn't ended, and neither search can find a mechanism that wasn't among its routes.", "On our structures, mostly of non-metals, VASP's single points repeated 133 of r²SCAN+rVV10's barriers to 0.008 eV on average (1% of their mean size), and 159 reaction energies to 0.012 eV (1%). A finer k-mesh moved such values by under 0.01 eV on average (under 1%), and by 0.17 eV at most.", "Energies are electronic ones, extrapolated to no smearing, with no zero-point, thermal or entropy terms and no spin–orbit coupling. They hold for this slab and coverage, and the slab's size wasn't varied for this case."], "reacting_bonds": {"site_and_mechanism": "the Si atom bridges the two sites", "bonds_to_form": ["Si295–Si23", "Si295–Si24"]}, "outcome": "No barrier was found along this path. DFT followed it downhill to the reacted state. It starts 0.25 eV below the reactants apart, with the gas's nearest atom 4.1 Å from one of the surface's. The gas can also stay whole, as the adsorbed complex, and the barrier from that is unknown.", "values": [{"quantity": "barrier from the path's start to its end", "definition": "No saddle was found, in r²SCAN+rVV10. The other methods didn't test that.", "eV": {"r²SCAN+rVV10": 0.0}}, {"quantity": "adsorption energy, with a bond of the step's already formed", "definition": "The energy of the adsorbed complex less that of the reactants apart. In that state Si24–Si295 formed already, so the step has begun. Only places near the reacting sites were searched.", "eV": {"r²SCAN+rVV10": -1.87, "HSE06-D3(BJ)": -1.98, "rev-vdW-DF2": -1.64, "RPBE": -1.1, "ωB97M-V": -1.66}, "agreement": "The slab's 4 methods with dispersion agree on the sign, and span 0.34 eV, or 18% of r²SCAN+rVV10's value. RPBE, without dispersion, has the same sign as r²SCAN+rVV10.", "zero_point_term_to_add_eV": {"r²SCAN+rVV10": 0.04}}, {"quantity": "reaction energy", "definition": "The energy of the path's end less that of the reactants apart. It's negative where the step releases energy. The product is the minimum in which this path ends, and may not be the lowest.", "eV": {"r²SCAN+rVV10": -3.27, "HSE06-D3(BJ)": -3.4, "rev-vdW-DF2": -3.06, "RPBE": -2.46, "ωB97M-V": -3.25}, "agreement": "The slab's 4 methods with dispersion agree on the sign, and span 0.34 eV, or 10% of r²SCAN+rVV10's value. RPBE, without dispersion, has the same sign as r²SCAN+rVV10.", "zero_point_term_to_add_eV": {"r²SCAN+rVV10": 0.06}}], "states": {"about": "All of these are r²SCAN+rVV10's, unless a key names another method. An atom's number is its place in the cell, and a bonded neighbour is any atom within about 1.3 times the sum of the covalent radii, which at a saddle can be a mere contact. Energies count from the surface before the step, with any arriving gas far away. Bader's charges are left out where their basins were doubtful, and on a slab with covalent bonds between like atoms, where their signs can mislead. Löwdin's are on another scale, and are too positive by the electrons that their orbitals miss, as their mean shows. Atoms' moments are Hirshfeld's. A slab's gap and edges are those of the whole thin slab at its k-points, surface states and underside included, so they aren't the material's own. Those points omit Γ, so they can overstate even the slab's gap, and serve only to compare states. Where a molecule has no bound empty level, its LUMO is a state of its box. The dipole is the whole cell's, and is positive where its positive end is on top.", "in_order": [{"state": "the surface before the step", "is": "a minimum", "bonded_neighbours_Å": {"Si23": "Si55 2.37, Si54 2.38, Si27 2.50", "Si24": "Si55 2.37, Si56 2.38, Si28 2.50"}, "loewdin_charges_e": {"Si23": 0.04, "Si24": 0.04, "mean of all atoms": 0.04}, "moments_muB": {"cell": 0.0, "Si24": -0.59, "Si23": 0.59}, "gap_eV": {"r²SCAN+rVV10": 1.2, "HSE06-D3(BJ)": 1.56}, "band_edges_from_the_vacuum_eV": {"r²SCAN+rVV10": {"highest_filled": -5.09, "lowest_empty": -3.89}, "HSE06-D3(BJ)": {"highest_filled": -5.27, "lowest_empty": -3.71}}, "dipole_e_Å": 0.45}, {"state": "the arriving gas", "is": "a molecule of SiCl₂", "bonded_neighbours_Å": {"Si295": "Cl296 2.08, Cl297 2.08"}, "loewdin_charges_e": {"Si295": 0.6, "mean of all atoms": 0.06}, "homo_lumo_gap_eV": {"r²SCAN+rVV10": 3.3, "HSE06-D3(BJ)": 4.12}}, {"state": "the adsorbed complex", "is": "a minimum off the path, the lowest that was found with the gas whole, which may lie at another site", "energy_eV": -1.87, "lengths_Å": {"Si295–Si24": 2.34, "Cl297–Si24": 3.57}, "bonded_neighbours_Å": {"Si24": "Si295 2.34, Si55 2.38, Si56 2.40, Si28 2.50", "Si295": "Cl296 2.07, Cl297 2.08, Si24 2.34", "Cl297": "Si295 2.08"}, "loewdin_charges_e": {"Si24": 0.03, "Si295": 0.59, "Cl297": -0.22, "mean of all atoms": 0.04}, "moments_muB": {"cell": 0.0, "Si295": -0.58, "Si23": 0.58}, "gap_eV": {"r²SCAN+rVV10": 1.24, "HSE06-D3(BJ)": 1.58}, "dipole_e_Å": 0.26}, {"state": "the path's start", "is": "no minimum, but the point from which DFT's free relaxation began, as the potential's search placed it", "energy_eV": -0.25, "lengths_Å": {"Si295–Si23": 4.42, "Si295–Si24": 4.1}}, {"state": "the path's end", "is": "a minimum", "energy_eV": -3.27, "lengths_Å": {"Si295–Si23": 2.4, "Si295–Si24": 2.4}, "bonded_neighbours_Å": {"Si23": "Si55 2.39, Si295 2.40, Si54 2.46, Si27 2.50", "Si24": "Si55 2.38, Si295 2.40, Si56 2.46, Si28 2.50", "Si295": "Cl297 2.07, Cl296 2.08, Si24 2.40, Si23 2.40"}, "loewdin_charges_e": {"Si23": 0.0, "Si24": 0.0, "Si295": 0.68, "mean of all atoms": 0.04}, "gap_eV": {"r²SCAN+rVV10": 1.42, "HSE06-D3(BJ)": 1.85}, "dipole_e_Å": 0.26}]}, "structures": {"about": "Positions in Å of the reacting groups and the atoms that hold them, with the vacuum along +z. The slab is periodic in its plane, so two bonded atoms may be printed a cell apart. The minima and saddles are r²SCAN+rVV10's.", "the path's start": "Si23 7.70 10.66 13.70; Si24 11.51 10.65 13.73; Si27 7.75 13.16 13.57; Si28 11.47 13.15 13.57; Si54 5.76 9.87 12.56; Si55 9.62 9.82 12.56; Si56 13.45 9.87 12.57; Si295 9.93 10.97 17.50; Cl296 8.70 9.38 18.06; Cl297 11.11 11.16 19.21", "the path's end": "Si23 7.88 10.66 13.73; Si24 11.34 10.66 13.73; Si27 7.78 13.15 13.54; Si28 11.44 13.15 13.54; Si54 5.82 9.86 12.66; Si55 9.61 9.88 12.28; Si56 13.40 9.86 12.66; Si295 9.61 10.08 15.28; Cl296 9.61 8.02 15.58; Cl297 9.61 10.98 17.14"}, "run_times": ["relaxations with the learned potential PET-MAD and D3(BJ) (294 atoms): 71 s on 8 vCPUs (AMD EPYC).", "r²SCAN+rVV10 relaxation in our DFT code, with the learned potential PET-MAD choosing the steps, 6 runs (294 to 297 atoms): 147 to 1,146 s each on 16 vCPUs (AMD EPYC, Intel Xeon).", "a run of our DFT code that needed more memory, 11 runs (294 to 297 atoms): 110 to 494 s each on 16 vCPUs (AMD EPYC, Intel Xeon).", "r²SCAN+rVV10 single point in our DFT code, with a search for lower electronic states, 8 runs (294 to 297 atoms): 203 to 699 s each on 32 vCPUs (AMD EPYC).", "search for the step's paths with the learned potential PET-MAD and D3(BJ) (297 atoms): 1,705 s on 16 vCPUs (Intel Xeon).", "r²SCAN+rVV10 relaxation of a molecule in our DFT code, with the learned potential PET-MAD choosing the steps (3 atoms): 15 s on 8 vCPUs (AMD EPYC).", "r²SCAN+rVV10 single point of a molecule in our DFT code, with a search for lower electronic states (3 atoms): 24 s on 8 vCPUs (AMD EPYC).", "r²SCAN+rVV10 search for saddles and their ends in our DFT code, with the learned potential PET-MAD choosing the steps (297 atoms): 807 s on 32 vCPUs (AMD EPYC).", "rev-vdW-DF2 single point of a molecule in our DFT code, with a search for lower electronic states (3 atoms): 11 s on 8 vCPUs (AMD EPYC).", "RPBE single point of a molecule in our DFT code, with a search for lower electronic states (3 atoms): 6 s on 8 vCPUs (AMD EPYC).", "HSE06-D3(BJ) single point of a molecule in our DFT code, with a search for lower electronic states (3 atoms): 16 s on 8 vCPUs (AMD EPYC).", "ωB97M-V single point of a molecule in our DFT code, with a search for lower electronic states (3 atoms): 31 s on 8 vCPUs (AMD EPYC).", "rev-vdW-DF2 single point in our DFT code, with a search for lower electronic states (294 atoms): 193 s on 32 vCPUs (AMD EPYC).", "RPBE single point in our DFT code, with a search for lower electronic states (294 atoms): 296 s on 16 vCPUs (AMD EPYC).", "HSE06-D3(BJ) single point in our DFT code, with a search for lower electronic states (294 atoms): 47 s on one H200.", "ωB97M-V single point in our DFT code, with a search for lower electronic states (294 atoms): 289 s on one H200.", "rev-vdW-DF2 single points on 2 structures in our DFT code, with a search for lower electronic states (297 atoms): 358 s on 32 vCPUs (AMD EPYC).", "RPBE single points on 2 structures in our DFT code, with a search for lower electronic states (297 atoms): 566 s on 16 vCPUs (AMD EPYC).", "HSE06-D3(BJ) single points on 2 structures in our DFT code, with a search for lower electronic states (297 atoms): 103 s on one H200.", "ωB97M-V single points on 2 structures in our DFT code, with a search for lower electronic states (297 atoms): 478 s on one H200.", "r²SCAN+rVV10 force constants by finite differences in our DFT code, 3 runs (294 to 297 atoms): 1,804 to 8,222 s each on 16 vCPUs (AMD EPYC).", "r²SCAN+rVV10 force constants by finite differences in our DFT code (3 atoms): 42 s on 8 vCPUs (AMD EPYC)."]}